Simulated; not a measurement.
{"formula": "K3NdV2O8", "space_group": "P2_1/m", "property": "relaxed structure and formation energy", "method": {"name": "r²SCAN", "program": "our DFT code", "known_error": "On compounds of trivalent lanthanides with 4f in the core in our tests, it missed measured volumes by 1.5% and five formation enthalpies by 0.1 eV per atom on average. Its competing phases and elements may have used any of our builds. Put on one zero, their energies agreed within 0.13 meV per atom in nine of ten, but about one magnetic run in fifty ended in another state."}, "notes": ["A learned potential took the relaxation's first steps, and DFT finished it. No distortion of lower symmetry was looked for, except any that an order of spins or orbitals brings, so the crystal may be unstable against one.", "The hull is built from a list of measured and predicted phases of these elements, in the same method. Most of those were relaxed by a learned potential and then loosely by DFT, which in a few left the potential's cell as it was.", "A label such as K1 counts that element's sites, in the structure's order.", "The formation energy is relative to bcc K, double hcp Nd, bcc V and O₂ molecules.", "Nd is calculated as trivalent, with its 4f electrons held in the core, so their moment and levels are left out. Its PAW file is pslibrary's, regenerated with an added f projector that was set by agreement with VASP.", "Holding 4f in the core leaves false steps in formation energy from one lanthanide to the next. In our tests against measurement, and relative to La₂O₃, the sesquioxides in plain r²SCAN are bound too weakly by 0.4 eV for each Pr, 0.25 for Nd and 0.1 for Sm, and too strongly by up to 0.1 for Tb to Er and 0.2 for Tm. Gd's and Lu's, with 4f in the valence, are 0.15 and 0.2 too weak on that scale. The steps are smaller in alloys. The energy above the hull mostly cancels these steps. A frozen 4f shell overstates the lanthanides' contraction. In our r²SCAN tests against measured cells, insulators' volumes were typically 2% too large with Pr or Nd and 1 to 2% too small with Dy to Tm, against 0.5% too large with Y, La or Lu.", "The gap in r²SCAN is usually too narrow, but the 4f levels that are left out, above all Pr's and Tb's, can really lie inside a wide gap, and make the real one narrower still."], "caution": "Some of these results are doubtful; see the notes after them.", "structure": {"cell": {"a": 7.532, "b": 5.927, "c": 9.912, "beta": 90.72}, "sites": [["K", "2e", 0.0052, 0.25, 0.1911], ["K", "2e", 0.3129, 0.25, 0.9198], ["K", "2e", 0.8643, 0.25, 0.5875], ["Nd", "2e", 0.507, 0.25, 0.2921], ["V", "2e", 0.3062, 0.25, 0.5763], ["V", "2e", 0.7416, 0.25, 0.9134], ["O", "2e", 0.2088, 0.25, 0.4196], ["O", "2e", 0.5266, 0.25, 0.5437], ["O", "2e", 0.6726, 0.25, 0.0779], ["O", "2e", 0.9636, 0.25, 0.9073], ["O", "4f", 0.2497, 0.0129, 0.6652], ["O", "4f", 0.3386, 0.5127, 0.1672]], "relaxed_in": "r²SCAN", "before_relaxation": {"source": "a calculated one from the Materials Project", "space_group": "P2_1/m", "cell": {"a": 7.686, "b": 6.07, "c": 10.049, "beta": 90.98}, "sites": [["K", "2e", 0.0016, 0.25, 0.1927], ["K", "2e", 0.3076, 0.25, 0.9181], ["K", "2e", 0.859, 0.25, 0.5838], ["Nd", "2e", 0.5063, 0.25, 0.2886], ["V", "2e", 0.31, 0.25, 0.5748], ["V", "2e", 0.739, 0.25, 0.9127], ["O", "2e", 0.206, 0.25, 0.4194], ["O", "2e", 0.5276, 0.25, 0.5349], ["O", "2e", 0.6707, 0.25, 0.0781], ["O", "2e", 0.961, 0.25, 0.9075], ["O", "4f", 0.2586, 0.0137, 0.6663], ["O", "4f", 0.3405, 0.5131, 0.1686]]}}, "values": {"formation_energy_eV_per_atom": -2.786, "energy_above_hull_meV_per_atom": 0, "band_gap_eV": 4.04, "gap_is_direct": false, "least_direct_gap_eV": 4.07, "density_g_per_cm3": 3.69, "volume_Å3_per_atom": 15.8, "magnetic_order_without_4f_moments": "none", "dimensions_of_bonding": 3, "is_polar": false, "nearest_neighbours_Å": {"V–O": 1.67, "Nd–O": 2.35, "K–O": 2.58}, "neighbours": {"K1": "9 O at 2.72 to 3.13 Å", "K2": "10 O at 2.63 to 3.11 Å", "K3": "11 O (1 at 2.58 and 10 at 3.02 to 3.31 Å)", "Nd": "7 O at 2.35 to 2.59 Å [2 more O at 3.39 Å]", "V1 and V2": "4 O at 1.67 to 1.72 Å [VO₄ tetrahedron, angles 104 to 111°]", "O1, O3, O5 and O6": "1 V at 1.71 to 1.72 Å, 1 Nd at 2.35 to 2.59 Å and 4 K at 2.72 to 3.31 Å", "O2": "1 V at 1.70 Å, 1 Nd at 2.50 Å and 1 K at 2.58 Å", "O4": "1 V at 1.67 Å and 5 K at 2.63 to 3.25 Å"}, "shortest_distances_of_other_pairs_Å": {"Nd–V": 3.21, "K–V": 3.23, "K–K": 3.57, "K–Nd": 3.89}, "lowest_mixture_of_other_formulas": [{"formula": "K3VO4", "space_group": "Pnma", "share_of_atoms": 0.571, "formation_energy_eV_per_atom": -2.372, "structure_is_by_analogy": true}, {"formula": "NdVO4", "space_group": "I4_1/amd", "share_of_atoms": 0.429, "formation_energy_eV_per_atom": -3.252, "structure_is_from": "the Materials Project"}], "energy_above_that_mixture_meV_per_atom": -36}, "notes_on_the_results": {"notes": ["In a separate calculation of its elastic constants at 0 K, a strain lowered the structure's energy, so it came out mechanically unstable. These values are for it undistorted.", "Through its 7 O, Nd shares an edge with 1 V, and corners with 5 V. Through its 4 O, V1 shares an edge with 1 Nd, and corners with 2 Nd. Through its 4 O, V2 shares corners with 3 Nd. That count leaves out K.", "Learned potentials relaxed some other structures of this formula and put them higher, and DFT didn't calculate them, so one may still be lower. The nearest is in space group P-3m1, and is estimated to lie about 40 meV per atom higher.", "The relaxed crystal is itself among the listed phases, one from the Materials Project, and the Materials Project or the COD lists a sample in its space group.", "No moments survive from a start with parallel spins.", "The band gap is indirect, from a point near k = (0, 0.43, 0.5) to the zone-boundary point k = (0.5, 0, −0.5). The least direct gap lies at the zone-boundary point k = (0.5, 0, 0). Here k is in the reciprocal axes of the conventional cell."]}, "run_times": {"relaxation_and_ground_state": ["The learned potential PET-OMat, first guess at the structure, which DFT may not use (28 atoms): 10 s on 4 vCPUs (AMD EPYC).", "Our DFT code, r²SCAN single point, 2 runs (28 atoms): 12 s (24 k-points, spin-polarised) and 21 s (90 k-points) on 16 vCPUs (AMD EPYC).", "Our DFT code, r²SCAN relaxation (28 atoms, 24 k-points, 7 steps): 18 s on 16 vCPUs (AMD EPYC).", "Our DFT code, r²SCAN single point with band energies, 3 runs (28 atoms, 24 k-points): from 9 s (bands at 9 k-points) to 19 s (bands at 74 k-points) on 16 vCPUs (AMD EPYC), summing to 41 s.", "Together these used 25 vCPU-minutes."]}}